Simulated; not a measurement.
{"formula": "TaS2", "space_group": "R3m", "property": "altermagnetism and spin splitting", "method": {"name": "r²SCAN+rVV10", "program": "dft", "known_error": "Its classing of a given order agreed with a second analysis for all 137 antiferromagnets in our tests, so it is as sure as the calculated order and structure."}, "notes": ["These values belong to the calculated collinear order, which may well not be the real one, and another order would have others.", "The values leave out spin–orbit coupling.", "The remaining notes are on the crystal's structure and ground state.", "The magnetic orders were compared without spin–orbit coupling, which is strong on Ta, and can change which is lowest.", "r²SCAN+rVV10 can choose the wrong magnetic order, or give one to a crystal that really has none."], "caution": "The crystal's structure or ground state is in some doubt; see the notes after the results.", "structure": {"cell": {"a": 3.323, "c": 18.478}, "sites": [["Ta", "3a", 0, 0, 0], ["S", "3a", 0, 0, 0.2491], ["S", "3a", 0, 0, 0.4178]], "relaxed_in": "r²SCAN+rVV10", "starting_structure": "a calculated one from the Materials Project"}, "values": {"is_altermagnet": false, "largest_spin_moment_within_a_sphere_μB": 0.32}, "ground_state": {"method": "r²SCAN+rVV10", "program": "dft", "energy_above_hull_meV_per_atom": 0, "magnetic_order": "antiferromagnetic"}, "notes_on_the_results": {"notes": ["In the calculated order, spins are parallel out to 3.32 Å, and opposed in all of the Ta–Ta pairs at 5.76 Å and in all at 6.45 Å. The real crystal's pattern can be another.", "It isn't an altermagnet, since a translation takes one spin's atoms to the other's, which makes the two spins' bands the same at every k-point. None of the orders that were searched is one.", "The remaining notes are on the crystal's structure and ground state.", "In its magnetic order, a distortion shifts atoms by up to 0.01 Å, which is averaged out in the structure that is given.", "Calculated moments can open a gap as narrow as this crystal's in one that is really a metal, as r²SCAN's do in TaSe₂, though a real gap may also be wider."]}}